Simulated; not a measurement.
{"formula": "K2RhOs3O12", "space_group": "R-3m", "property": "electric field gradients and quadrupole couplings", "method": {"name": "r²SCAN", "program": "dft", "known_error": "These runs use the DFT code's usual PAW data, as the ground state did."}, "notes": ["The gradients are for atoms at rest. Vzz is the tensor's principal value of largest size. A coupling is the size of eQVzz/h, for the isotope's tabulated quadrupole moment Q (Stone, IAEA, INDC(NDS)-0833, 2021). A site's number counts its element's sites in the structure's order.", "Spin–orbit coupling is left out, which can move the gradients at and beside Os. In our tests it moved some heavy elements' by next to nothing, and Bi's in Bi₂Se₃ by over half.", "We haven't compared a gradient at Os with measurement, so the known error doesn't cover it.", "The gradient at Os depends on how its open d shell is filled, which spin–orbit coupling, left out here, can change. In our tests on four salts of Fe with nearly degenerate d orbitals, the splittings were mostly 1.6 to 3 times too large.", "The remaining notes are on the crystal's structure and ground state.", "Without a U, r²SCAN can turn an insulating oxide or halide with moments into a metal.", "r²SCAN can give a metal moments that are too large, or that the real one lacks, and can choose the wrong order."], "caution": "Some of these results are doubtful; see the notes after them.", "values": {"sites": {"K": {"Vzz_1e21_V_per_m2": 0.11, "asymmetry": 0.11, "isotope": "39K", "quadrupole_coupling_size_MHz": 0.155, "highest_NQR_line_MHz": 0.078}, "Rh": {"Vzz_1e21_V_per_m2": -3.94, "asymmetry": 0.07}, "Os": {"Vzz_1e21_V_per_m2": 17.8, "asymmetry": 0.88, "Vzz_axis": "at right angles to c", "isotope": "189Os", "quadrupole_coupling_size_MHz": 371, "highest_NQR_line_MHz": 208}, "O1": {"Vzz_1e21_V_per_m2": 7.56, "asymmetry": 0.11, "isotope": "17O", "quadrupole_coupling_size_MHz": 4.68, "highest_NQR_line_MHz": 1.4}, "O2": {"Vzz_1e21_V_per_m2": 5.67, "asymmetry": 0.56, "isotope": "17O", "quadrupole_coupling_size_MHz": 3.51, "highest_NQR_line_MHz": 0.998}}}, "structure": {"cell": {"a": 7.191, "c": 17.145}, "sites": [["K", "6c", 0, 0, 0.3743], ["Rh", "3a", 0, 0, 0], ["Os", "9d", 0.5, 0, 0.5], ["O", "18h", 0.1271, 0.8729, 0.1862], ["O", "18h", 0.134, 0.866, 0.9376]], "relaxed_in": "r²SCAN", "starting_structure": "a calculated one from the Alexandria database"}, "ground_state": {"method": "r²SCAN", "program": "dft", "energy_above_hull_meV_per_atom": 52, "magnetic_order": "antiferromagnetic", "kind_of_order_is_decided_in_this_method": false}, "notes_on_the_results": {"notes": ["By Löwdin's projections in the DFT code, Os's d orbitals hold 5.62 electrons, and dxy + dx²−y² − (dxz + dyz)/2 − dz² is +0.03, with z along the axis of Vzz. These counts move charge from anions to cations, so they compare only between sites with like neighbours, and to about 0.03 electron. A positive imbalance makes Vzz more positive, but uneven p orbitals, which aren't counted, often outweigh it.", "At K, Rh, O1 and O2, a coarser mesh of k-points may change the gradient by up to a quarter, or by 0.04 × 10²¹ V/m² where it is small.", "The gradients are those of the magnetic state, whose order, uneven filling of the orbitals or slight distortion can give a site a gradient or an asymmetry that the structure's symmetry forbids. Where it makes a site's atoms differ, the largest is given. Vzz runs from +15.7 to +17.8 at Os. An NQR line leaves out the hyperfine field of that order, which would split it.", "Where the asymmetry is near 1, Vzz's sign and axis say little.", "The remaining notes are on the crystal's structure and ground state.", "The magnetic order is undecided, since the lowest states are too close to rank with confidence."]}, "run_times": {"this_property": ["r²SCAN single point with electric field gradients (36 atoms, 200 k-points, spin-polarised): 2.2 min on 16 vCPUs (Intel Xeon).", "r²SCAN single point with electric field gradients on a coarser k-mesh as a check (36 atoms, 96 k-points, spin-polarised): 4.1 min on 16 vCPUs (Intel Xeon).", "r²SCAN single point (36 atoms, 216 k-points, spin-polarised): 6.7 min on 16 vCPUs (Intel Xeon).", "Together these used 3.5 vCPU-hours."]}}